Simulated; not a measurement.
{"material": "amorphous Hf₆₂Si₃₈ oxynitride with 27% N", "nominal_atomic_percent": {"Hf": 22.45, "N": 17.22, "O": 46.57, "Si": 13.76}, "how_its_cells_were_made": "The learned potential PET-MAD-S 1.6 cooled 6 melts of about 101 atoms (starting temperature 4200 to 4500 K) at 92 to 98 K/ps, with its pressure corrected to DFT's, to 45% of their starting temperature, and then to 300 K in a few ps. VASP, in r²SCAN+rVV10 without spin, then relaxed each glass's atoms and volume at 0 K. Springs kept the hot anions from pairing. So fast a quench leaves more disorder than a real glass has, and the composition may really crystallise or unmix.", "cell": "Number 4 of 6. One cell's values scatter about the glass's.", "atoms_in_the_cell": {"Hf": 23, "N": 18, "O": 49, "Si": 15}, "structure": {"method": "A learned potential's quench, last relaxed in r²SCAN+rVV10 by our DFT code.", "cubic_cell_side_angstrom": 11.111, "positions_angstrom": {"Hf": [[7.16, 7.26, 2.57], [5.48, 1.52, 2.33], [10.5, 2.46, 3.21], [4.09, 7.48, 0.83], [6.92, 7.53, 8.17], [8.24, 4.72, 4.64], [0.3, 1.39, 11.02], [0.97, 4.93, 7.59], [10.94, 10.95, 5.04], [4.71, 1.83, 5.97], [3.45, 0.5, 10.42], [10.54, 1.85, 7.43], [6.77, 10.44, 0.34], [1.72, 5.97, 10.29], [10.03, 7.46, 6.9], [9.77, 7.37, 9.88], [7.42, 4.22, 0.98], [3.46, 9.54, 5.69], [2.03, 10.2, 2.49], [8.92, 4.19, 8.9], [1.7, 4.51, 2.06], [7.81, 0.98, 5.13], [6.84, 1.93, 8.83]], "N": [[1.7, 2.65, 7.46], [0.77, 6.8, 6.16], [9.41, 0.39, 3.72], [2.48, 4.55, 9.14], [5.64, 8.7, 6.88], [0.16, 1.98, 5.33], [5.38, 6.16, 7.63], [3.78, 7.28, 5.36], [6.49, 7.72, 4.4], [6.16, 8.58, 1.12], [0.27, 4.35, 3.49], [10.31, 3.94, 7.45], [7.79, 8.21, 9.96], [7.25, 0.63, 1.89], [2.96, 2.34, 4.87], [1.66, 9.56, 4.64], [0.19, 6.26, 8.98], [10.35, 8.81, 8.43]], "O": [[4.78, 6.87, 2.68], [5.87, 1.66, 4.32], [8.75, 2.13, 8.43], [3.58, 0.55, 2.91], [3.23, 8.26, 7.65], [0.4, 5.29, 0.62], [4.96, 0.46, 0.59], [4.17, 1.98, 9.07], [0.85, 6.9, 3.71], [9.32, 0.57, 6.35], [3.03, 8.92, 1.49], [4.61, 3.59, 6.95], [6.65, 4.71, 5.7], [7.58, 5.31, 2.92], [3.91, 0.13, 6.49], [8.64, 6.32, 8.2], [0.1, 9.58, 2.42], [10.61, 8.06, 0.39], [10.42, 3.13, 10.25], [9.82, 5.8, 5.17], [6.87, 6.15, 0.65], [10.81, 0.43, 9.31], [7.4, 3.18, 10.43], [6.59, 1.53, 6.82], [9.21, 5.24, 10.75], [7.14, 10.27, 5.1], [8.08, 8.16, 6.54], [9.29, 3.7, 1.64], [10.46, 8.79, 5.31], [6.9, 0.19, 9.72], [4.4, 9.32, 3.97], [1.84, 0.16, 0.61], [5.25, 7.28, 10.12], [9.04, 7.83, 2.55], [2.88, 5.86, 1.0], [8.91, 9.97, 1.19], [1.71, 9.93, 9.08], [0.52, 3.02, 1.27], [2.96, 2.96, 2.25], [2.71, 7.73, 10.19], [1.13, 1.05, 3.16], [0.5, 10.9, 7.02], [6.94, 4.05, 8.16], [1.99, 2.01, 10.05], [1.44, 4.48, 5.6], [5.88, 3.3, 1.76], [4.12, 9.9, 9.68], [8.69, 2.85, 4.31], [9.99, 1.17, 1.36]], "Si": [[10.33, 4.15, 0.43], [2.62, 1.8, 3.34], [0.82, 8.05, 4.92], [0.37, 5.58, 4.73], [6.85, 8.81, 5.65], [0.19, 10.18, 8.45], [1.6, 2.79, 5.75], [2.73, 2.89, 8.82], [4.79, 7.7, 4.08], [5.83, 4.63, 7.11], [10.01, 8.79, 1.69], [4.5, 7.36, 6.86], [8.87, 0.26, 2.14], [2.97, 8.91, 9.13], [6.62, 7.56, 10.94]]}}, "density": {"method": "The volume that VASP's r²SCAN+rVV10 gave after the learned potential's quench.", "known_error": "It was 4% from the measured density (root mean square) in 45 oxide glasses and dense films.", "g_per_cm3": 6.73}, "thermal_conductivity": {"method": "Calculated by the harmonic theory of Allen and Feldman, in r²SCAN+rVV10 without spin, by our plane-wave PAW DFT code. That relaxed the cell's atoms again at its volume, to 0.003 eV/Å, and found its force constants by perturbation theory, at 500 eV and Γ. They were interpolated to 4×4×4 wavevectors, with the long-ranged forces of the Born charges. A mode's diffusivity sums its couplings to the others by the heat flux, and we gave that sum's delta function a Gaussian's standard deviation of 1.2 meV, which is four spacings of the lower half of the modes. The modes have Bose–Einstein statistics, and the structure is frozen at every temperature. Anharmonicity, the long free paths of sound waves, any electrons' heat and a film's interfaces are left out.", "known_error": "It usually reads low, and it failed its check on films. For about 55 bulk oxide glasses at room temperature, it gave a median 0.8 of the measured value, and 0.65 to 1.1 for eight in ten. About a quarter of those were measured as diffusivities, which we multiplied by our own heat capacities. For 19 oxide and nitride films the median was 0.8 too, but that range was 0.5 to 1.6, and it predicted the changes between one laboratory's films no better than assuming none. In–Zn and In–Ga–Zn oxides read 0.45 to 0.75, and no oxide of Hf or Zr could be checked. Other temperatures are nearly unchecked, and the cold values can be much lower still, as Si₃N₄'s was at 100 K.", "at_300_k_w_per_m_k": 0.602, "along_x_y_and_z_at_300_k_w_per_m_k": [0.55, 0.61, 0.647], "by_temperature_w_per_m_k": {"100 K": 0.305, "150 K": 0.411, "200 K": 0.492, "250 K": 0.554, "300 K": 0.602, "400 K": 0.667, "500 K": 0.707, "600 K": 0.732}}, "dielectric_response": {"method": "Perturbation theory in r²SCAN+rVV10 by our DFT code, on a shifted 2×2×2 mesh, with the ions' part from the harmonic modes at Γ. One soft mode can dominate that part in a cell.", "known_error": "These weren't themselves checked against measurements. In 356 oxide cells both constants were a median 2% above those of a method in VASP, whose static constant erred by about 25% against measured oxides. That one was 1.6 to 1.8 times too high for five of nine films with much La or Zr, and only 0.4 to 0.6 of the four highest measured constants, those of Nb₂O₅, SrTa₂O₆, LaLuO₃ and a bismuth borate.", "electronic_dielectric_constant": 3.98, "static_dielectric_constant": 13.5, "mean_born_charges_e": {"Hf": 4.66, "N": -2.62, "O": -2.25, "Si": 3.37}}, "run_times": ["r²SCAN+rVV10 relaxation, perturbation theory with a field and Allen–Feldman sums in our DFT code (105 atoms): 783 s on 16 vCPUs (AMD EPYC)."]}